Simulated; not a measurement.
{"formula": "C3H6N6O", "space_group": "P2_1/c", "property": "Bader charges", "method": {"name": "r²SCAN+rVV10, with Bader's analysis of the density", "program": "our DFT code", "known_error": "In our tests on over 100 crystals, our DFT code's and VASP's mean charges of an element differed by 0.01 e in the median, and by about 0.3 e at most, in perchlorates, where our DFT code's match a calculation with all the electrons."}, "notes": ["Sites are numbered by element in the order of the structure's list, and are given only where an element's atoms differ by 0.05 e or more.", "A Bader charge is not an oxidation state: in a salt it's usually smaller, and in an alloy it also counts how the atoms share the space.", "Our own script averages the atoms' charges, and gives any maximum of the density on a bond between two like atoms of a non-metal or metalloid to those atoms.", "The remaining notes are on the crystal's structure and ground state.", "In a crystal of molecules, the gap in r²SCAN+rVV10 was typically 35 to 45% narrower than by G₀W₀ in our tests."], "structure": {"cell": {"a": 13.531, "b": 5.485, "c": 8.243, "beta": 105.23}, "sites": [["C", "4e", 0.0816, 0.1377, 0.3253], ["C", "4e", 0.2536, 0.061, 0.2994], ["C", "4e", 0.398, 0.7374, 0.9313], ["H", "4e", 0.0507, 0.1443, 0.1893], ["H", "4e", 0.0277, 0.0532, 0.385], ["H", "4e", 0.1005, 0.1792, 0.8752], ["H", "4e", 0.3522, 0.5978, 0.4037], ["H", "4e", 0.4084, 0.6857, 0.0621], ["H", "4e", 0.4716, 0.7634, 0.9035], ["O", "4e", 0.1167, 0.739, 0.5198], ["N", "4e", 0.1745, 0.5093, 0.8649], ["N", "4e", 0.189, 0.7069, 0.9643], ["N", "4e", 0.246, 0.25, 0.1973], ["N", "4e", 0.3374, 0.2372, 0.6606], ["N", "4e", 0.3468, 0.5403, 0.8243], ["N", "4e", 0.3982, 0.0929, 0.2356]], "relaxed_in": "r²SCAN+rVV10", "starting_structure": "a measured one from the Crystallography Open Database"}, "values": {"mean_charges_e": {"C": 0.73, "H": 0.1, "O": -0.54, "N": -0.37}, "charges_of_unlike_sites_e": {"C1": 0.28, "C2": 1.59, "C3": 0.31, "N1": -0.82, "N2": 0.33, "N3": -0.69, "N4": -0.11, "N5": -0.86, "N6": -0.09}, "mean_basin_volumes_Å3": {"C": 7.9, "H": 5.9, "O": 15.9, "N": 12.1}}, "ground_state": {"method": "r²SCAN+rVV10", "program": "our DFT code", "energy_above_hull_meV_per_atom": 424, "magnetic_order": "none"}, "notes_on_the_results": {"notes": ["The remaining notes are on the crystal's structure and ground state.", "Its volume ends 10% smaller than in the measured structure from which it began. The calculation leaves out thermal and zero-point expansion."]}, "run_times": {"this_property": ["Our DFT code, r²SCAN+rVV10 single point with Bader charges (64 atoms, 72 k-points): 27 s on 16 vCPUs (AMD EPYC)."]}}